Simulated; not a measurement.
{"material": "amorphous SiO₂/largely crystalline HfO₂ with an oxide layer of 50% Ga and 50% In, at 10.9×10¹⁴ cations/cm²", "family": "thinner and thicker dipole layers between amorphous silica and largely crystalline hafnia", "design": {"dopant": "In", "codopant": "Ga", "share": 50, "cations": 12}, "added_cations_1e14_per_cm2": {"Ga": 5.44, "In": 5.44}, "method": "Learned potentials made this structure. NEP89 quenched the two films, and PET-MAD relaxed them, and then, with every mass set to 25 u, melted the middle of the stack at 5000 K, held it at 3200 K for 4.5 ps, cooled it to 1400 K in 9 ps and then to 100 K, and relaxed it. r²SCAN at 500 eV (PAW, Γ point, dipole correction) then relaxed it for up to 12 steps, towards 0.12 eV/Å. Atoms tagged 0 stayed where the potentials put them, and those tagged 2 moved as one body. The undoped stacks' and crystalline oxides' values were calculated beforehand in the DFT code, with the same PAW files. A threshold shift is the vacuum step of a blank, which is the same stack with a layer of HfO₂, less this stack's. The blank's layer has as many cations as this one. What HSE06 adds to the blank is taken from a blank with eight. No cell was tested for whether bonds still join the silica to the hafnia.", "check_against_measurements": "At this dose the method failed its check. With La, Al and Y, mean shifts from the blank were 0.37 V off, where predicting no shift gives 0.29, though the three came out in the measured order. From the stack with no layer, which wasn't the check's zero, they were 0.20 V off. The measured values were interpolated or scaled from other doses, and the other elements and quantities are unchecked at this one. No measured shift was compared for Ga. No measured shift was compared for In.", "limits": "There is no silicon channel, gate metal or fixed charge, and the layer was put at the interface by hand. The potentials have no explicit long-range electrostatics. PET-MAD's energies favour large dipoles more than r²SCAN's do, so it probably exaggerates differences between layers. The slab's free faces can set its gap. The melt's height is fixed by an assumed volume for each oxide, which the added thickness mostly repeats.", "note": "This is one small glass. Its step scatters from glass to glass by 0.6 to 1.2 V, depending on the layer, so only the mean of many is a prediction. A state's shares are as the DFT code divides it among the atoms, and another division would give other shares.", "zero_of_the_shifts": "The blank only adds HfO₂ to HfO₂, which should shift nothing, yet its vacuum step lies 0.41 ± 0.05 V from that of the stack with no layer, for an unknown cause. So the zero of these shifts is unsure by about that much, and those from the blank were mostly more negative than the measured ones. This layer's mean shift is negative from the blank and positive from the stack with no layer, so the calculation doesn't show which way it moves a threshold.", "threshold_shift_of_all_cells_V": {"mean": -0.045, "standard_error": 0.074, "cells": 126, "mean_from_the_stack_with_no_layer": 0.359}, "r2SCAN": {"vacuum_step_hafnia_less_silica_eV": -0.778, "slab_gap_eV": 2.894, "highest_filled_state_shares": {"O": 0.95, "Si": 0.0, "Hf": 0.01, "In": 0.01, "Ga": 0.03}, "lowest_empty_state_shares": {"O": 0.57, "Si": 0.03, "Hf": 0.03, "In": 0.26, "Ga": 0.1}, "threshold_shift_V": -0.334, "largest_force_left_eV_per_angstrom": 0.102, "dopants": {"Ga": {"effective_coordination_number": 4.18, "oxygen_bond_angstrom": 1.889, "share_of_its_oxygens_on_Si": 0.29, "share_of_its_oxygens_on_Hf": 0.57}, "In": {"effective_coordination_number": 4.97, "oxygen_bond_angstrom": 2.148, "share_of_its_oxygens_on_Si": 0.33, "share_of_its_oxygens_on_Hf": 0.43}}, "Si_O_Si_bridges": 42, "oxygens_on_one_Si": 12, "O_O_bonds": 0}, "structure_from_the_learned_potentials": {"cell_angstrom": [10.5, 10.5, 30.0], "elements": "O O O Si O Si Si Si O O O O O O Si O Si Si O O O O O O Si O Si O O Si Si Si O Si O O O Si Si O O O O O O O O Si O O O Si O Si O O O O O O Si O Si O Si O Si O Si O Si O O O O O O O Hf O O O O O O Hf Hf Hf O Hf O Hf O O Hf O O O O O O O O O O Hf O O Hf O O O O Hf O Hf Hf O O O O Hf O Hf O O Hf O O O Hf Hf O O Hf Hf Hf Hf O Hf Hf O O Hf O In Ga Ga O Ga O In O O In In O In O O O O O O O O Ga Ga In O O O O Ga", "tags": "101000111111111001111000110001010101111100111011101011100000001001110000112112112122122211111222121211211222112211112222212112211111212222212221111111111111111111111111111111", "positions_angstrom": [[4.992, 9.865, 12.501], [4.009, 0.845, 5.816], [3.287, 9.823, 14.563], [4.506, 9.771, 5.931], [3.148, 3.468, 6.283], [2.521, 4.906, 6.88], [3.204, 5.023, 9.863], [9.276, 2.948, 9.337], [7.273, 0.456, 11.711], [10.259, 4.633, 12.131], [9.8, 8.558, 17.368], [0.796, 9.71, 12.714], [4.371, 5.974, 10.474], [9.47, 5.487, 14.528], [7.047, 2.067, 11.379], [4.399, 2.02, 8.176], [7.486, 9.611, 6.122], [4.952, 3.028, 9.335], [8.935, 2.503, 15.124], [6.842, 2.587, 12.906], [6.907, 8.353, 11.703], [7.993, 0.663, 5.981], [10.472, 0.589, 6.366], [8.596, 8.468, 5.708], [6.186, 9.747, 11.415], [7.204, 6.112, 10.382], [9.773, 7.464, 6.264], [3.448, 8.718, 5.22], [9.188, 4.302, 8.393], [3.99, 8.922, 13.403], [3.411, 1.947, 6.879], [9.976, 5.971, 13.026], [0.634, 7.739, 5.374], [2.69, 3.739, 13.628], [2.069, 1.305, 7.537], [4.9, 7.798, 14.237], [0.705, 7.016, 12.888], [8.007, 7.36, 11.068], [0.926, 3.962, 11.233], [8.254, 2.782, 10.585], [2.666, 6.396, 6.172], [0.243, 10.16, 8.761], [8.931, 8.248, 10.05], [5.806, 4.426, 8.972], [1.719, 5.183, 10.456], [9.349, 5.873, 6.191], [5.749, 9.83, 9.866], [1.307, 8.326, 12.092], [0.949, 8.232, 10.454], [8.902, 1.745, 8.259], [5.782, 2.15, 10.4], [9.834, 4.478, 6.905], [3.63, 3.49, 10.141], [0.757, 9.161, 17.729], [0.234, 2.996, 10.102], [1.863, 9.152, 7.06], [10.144, 7.732, 7.841], [6.03, 9.548, 5.35], [9.42, 3.087, 6.1], [0.948, 4.583, 7.054], [9.185, 1.55, 6.659], [3.348, 5.159, 8.237], [5.778, 5.976, 9.623], [7.209, 9.273, 7.685], [2.166, 7.961, 5.946], [0.773, 10.455, 18.724], [10.348, 8.599, 9.271], [1.631, 9.462, 16.423], [1.078, 0.036, 7.421], [4.611, 9.432, 7.529], [5.838, 8.989, 8.483], [5.655, 7.423, 8.872], [0.467, 0.702, 21.124], [5.673, 4.284, 21.067], [1.622, 4.29, 24.728], [5.651, 2.566, 19.039], [8.683, 6.339, 19.595], [4.061, 0.781, 24.778], [9.562, 0.896, 19.386], [8.585, 0.536, 17.594], [1.657, 2.543, 22.771], [1.181, 3.918, 17.102], [1.621, 0.79, 24.724], [6.874, 7.784, 24.729], [2.979, 0.759, 20.755], [5.498, 4.284, 23.255], [0.25, 4.287, 23.252], [8.167, 6.033, 24.352], [0.442, 4.367, 21.132], [6.971, 2.599, 20.616], [3.922, 0.753, 17.161], [1.9, 6.097, 20.609], [8.333, 2.724, 18.977], [4.064, 4.283, 24.779], [5.498, 0.782, 23.256], [9.311, 0.786, 24.78], [5.795, 9.616, 19.135], [1.659, 9.535, 22.77], [8.838, 4.519, 16.956], [9.314, 4.285, 24.778], [8.833, 9.26, 19.878], [5.733, 5.981, 19.085], [9.63, 2.538, 22.962], [0.273, 2.581, 19.322], [0.453, 7.73, 21.137], [8.165, 9.533, 24.354], [9.635, 9.538, 22.965], [4.382, 2.533, 22.965], [7.042, 9.719, 20.682], [2.97, 4.31, 20.695], [6.908, 6.035, 22.769], [9.633, 6.035, 22.959], [3.163, 7.796, 20.856], [4.37, 4.277, 19.159], [6.035, 7.798, 20.995], [9.687, 4.353, 19.457], [8.164, 2.535, 24.355], [4.383, 9.532, 22.962], [6.91, 9.529, 22.771], [6.873, 4.287, 24.725], [1.623, 7.784, 24.722], [10.476, 3.693, 15.519], [1.659, 6.032, 22.766], [1.851, 9.512, 20.537], [3.09, 2.515, 18.946], [4.384, 6.033, 22.962], [0.247, 0.788, 23.255], [5.676, 0.841, 21.076], [3.298, 9.474, 18.991], [3.235, 6.144, 18.929], [4.357, 0.793, 19.232], [1.809, 2.511, 20.615], [9.315, 7.783, 24.775], [8.166, 0.958, 20.85], [0.25, 7.784, 23.25], [5.502, 7.782, 23.255], [2.914, 6.032, 24.351], [2.913, 2.534, 24.353], [4.063, 7.782, 24.779], [6.987, 5.908, 20.651], [2.915, 9.531, 24.353], [6.907, 2.533, 22.772], [6.87, 0.784, 24.725], [4.551, 7.846, 19.276], [4.68, 8.212, 16.958], [5.52, 3.467, 14.352], [6.056, 8.303, 15.653], [9.838, 7.745, 19.529], [3.508, 2.59, 14.49], [2.002, 5.543, 17.511], [8.209, 4.254, 20.892], [4.13, 6.006, 15.406], [0.7, 5.66, 18.961], [6.309, 2.097, 15.65], [2.813, 2.48, 16.62], [7.695, 0.998, 14.332], [7.645, 7.522, 16.121], [0.897, 0.006, 14.59], [6.833, 9.936, 15.554], [1.449, 4.406, 14.39], [8.733, 6.737, 12.344], [2.931, 8.228, 12.386], [1.073, 1.843, 15.522], [6.212, 5.246, 15.3], [2.014, 3.228, 12.214], [2.375, 6.648, 16.157], [8.525, 9.507, 16.384], [7.972, 5.742, 15.794], [7.786, 2.497, 16.985], [1.16, 8.095, 18.894], [9.327, 10.18, 14.834], [3.95, 4.831, 13.57], [3.893, 4.335, 17.114], [3.51, 9.611, 16.44]]}, "structure_after_r2SCAN": {"cell_angstrom": [10.5, 10.5, 30.0], "elements": "O O O Si O Si Si Si O O O O O O Si O Si Si O O O O O O Si O Si O O Si Si Si O Si O O O Si Si O O O O O O O O Si O O O Si O Si O O O O O O Si O Si O Si O Si O Si O Si O O O O O O O Hf O O O O O O Hf Hf Hf O Hf O Hf O O Hf O O O O O O O O O O Hf O O Hf O O O O Hf O Hf Hf O O O O Hf O Hf O O Hf O O O Hf Hf O O Hf Hf Hf Hf O Hf Hf O O Hf O In Ga Ga O Ga O In O O In In O In O O O O O O O O Ga Ga In O O O O Ga", "tags": "101000111111111001111000110001010101111100111011101011100000001001110000112112112122122211111222121211211222112211112222212112211111212222212221111111111111111111111111111111", "positions_angstrom": [[4.946, 9.937, 12.378], [4.009, 0.845, 5.816], [3.152, 9.837, 14.278], [4.506, 9.771, 5.931], [3.148, 3.468, 6.283], [2.521, 4.906, 6.88], [3.254, 5.032, 9.864], [9.294, 2.944, 9.3], [7.242, 0.548, 11.75], [10.191, 4.683, 11.908], [9.618, 8.553, 17.018], [0.708, 9.657, 12.452], [4.414, 5.981, 10.48], [9.398, 5.493, 14.345], [7.048, 2.154, 11.278], [4.399, 2.02, 8.176], [7.486, 9.611, 6.122], [4.996, 3.058, 9.271], [8.714, 2.538, 14.84], [6.704, 2.806, 12.687], [6.914, 8.422, 11.702], [7.993, 0.663, 5.981], [10.472, 0.589, 6.366], [8.596, 8.468, 5.708], [6.192, 9.805, 11.38], [7.23, 6.165, 10.383], [9.773, 7.464, 6.264], [3.448, 8.718, 5.22], [9.188, 4.302, 8.393], [3.913, 8.943, 13.171], [3.411, 1.947, 6.879], [10.005, 5.986, 12.887], [0.634, 7.739, 5.374], [2.556, 3.758, 13.412], [2.069, 1.305, 7.537], [4.776, 7.775, 13.974], [0.792, 6.962, 12.776], [8.011, 7.448, 11.031], [0.89, 3.98, 11.08], [8.34, 2.795, 10.587], [2.666, 6.396, 6.172], [0.243, 10.16, 8.761], [8.876, 8.363, 9.992], [5.842, 4.468, 8.925], [1.749, 5.192, 10.386], [9.349, 5.873, 6.191], [5.797, 9.872, 9.829], [1.295, 8.271, 11.916], [0.922, 8.101, 10.31], [8.902, 1.745, 8.259], [5.907, 2.11, 10.175], [9.834, 4.478, 6.905], [3.735, 3.515, 10.165], [0.562, 9.214, 17.36], [0.284, 2.976, 9.953], [1.863, 9.152, 7.06], [10.144, 7.732, 7.841], [6.03, 9.548, 5.35], [9.42, 3.087, 6.1], [0.948, 4.583, 7.054], [9.185, 1.55, 6.659], [3.348, 5.159, 8.237], [5.812, 5.991, 9.625], [7.209, 9.273, 7.685], [2.166, 7.961, 5.946], [0.507, 10.521, 18.324], [10.314, 8.612, 9.231], [1.432, 9.517, 16.062], [1.078, 0.036, 7.421], [4.611, 9.432, 7.529], [5.838, 8.989, 8.483], [5.655, 7.423, 8.872], [0.14, 0.791, 20.682], [5.331, 4.365, 20.605], [1.258, 4.387, 24.268], [5.379, 2.647, 18.582], [8.319, 6.434, 19.15], [3.697, 0.878, 24.318], [9.281, 0.957, 18.996], [8.374, 0.559, 17.187], [1.293, 2.641, 22.312], [1.014, 4.015, 16.795], [1.257, 0.887, 24.265], [6.51, 7.882, 24.269], [2.658, 0.853, 20.329], [5.135, 4.381, 22.795], [-0.114, 4.384, 22.793], [7.803, 6.13, 23.893], [0.105, 4.484, 20.661], [6.652, 2.668, 20.185], [3.726, 0.814, 16.785], [1.54, 6.205, 20.169], [8.038, 2.736, 18.596], [3.7, 4.38, 24.319], [5.134, 0.88, 22.796], [8.948, 0.883, 24.321], [5.521, 9.702, 18.7], [1.295, 9.632, 22.311], [8.663, 4.533, 16.722], [8.95, 4.382, 24.318], [8.539, 9.309, 19.439], [5.405, 6.073, 18.646], [9.266, 2.635, 22.503], [-0.033, 2.668, 18.875], [0.098, 7.816, 20.682], [7.801, 9.63, 23.894], [9.271, 9.635, 22.505], [4.018, 2.63, 22.505], [6.762, 9.783, 20.238], [2.622, 4.407, 20.244], [6.545, 6.133, 22.309], [9.269, 6.133, 22.499], [2.846, 7.876, 20.446], [4.073, 4.37, 18.744], [5.702, 7.884, 20.547], [9.331, 4.433, 18.983], [7.8, 2.632, 23.896], [4.02, 9.629, 22.503], [6.546, 9.627, 22.312], [6.509, 4.384, 24.265], [1.259, 7.881, 24.262], [10.294, 3.672, 15.253], [1.296, 6.129, 22.306], [1.556, 9.6, 20.124], [2.816, 2.595, 18.526], [4.02, 6.13, 22.502], [-0.116, 0.886, 22.795], [5.356, 0.926, 20.629], [3.033, 9.564, 18.566], [2.897, 6.207, 18.497], [4.089, 0.866, 18.847], [1.492, 2.616, 20.168], [8.951, 7.88, 24.315], [7.851, 1.02, 20.435], [-0.114, 7.881, 22.79], [5.138, 7.879, 22.796], [2.55, 6.129, 23.891], [2.55, 2.632, 23.894], [3.7, 7.879, 24.319], [6.66, 5.996, 20.208], [2.551, 9.629, 23.893], [6.543, 2.63, 22.312], [6.506, 0.881, 24.265], [4.256, 7.92, 18.879], [4.454, 8.205, 16.634], [5.362, 3.558, 14.108], [5.894, 8.292, 15.393], [9.548, 7.784, 19.016], [3.376, 2.61, 14.237], [1.616, 5.74, 17.118], [7.866, 4.338, 20.424], [3.925, 6.053, 15.173], [0.272, 5.854, 18.504], [6.078, 2.071, 15.304], [2.638, 2.557, 16.284], [7.501, 0.992, 14.059], [7.496, 7.543, 15.855], [0.714, 0.036, 14.273], [6.645, 9.921, 15.24], [1.279, 4.415, 14.124], [8.817, 6.876, 12.267], [2.922, 8.262, 12.094], [0.885, 1.871, 15.205], [6.095, 5.298, 15.04], [1.915, 3.164, 12.03], [2.116, 6.761, 15.753], [8.345, 9.512, 16.031], [7.836, 5.768, 15.537], [7.501, 2.506, 16.647], [0.987, 8.17, 18.517], [9.157, 10.188, 14.489], [3.775, 4.881, 13.335], [3.769, 4.405, 16.678], [3.316, 9.654, 16.142]]}, "run_times": ["melt and quench of 2 cells with the learned potential PET-MAD, 64 runs (174 atoms): 2,272 to 5,808 s each on 4 vCPUs (AMD EPYC, Intel Xeon).", "r²SCAN relaxation, 127 runs (174 atoms): 98 to 1,355 s each on 16 vCPUs (AMD EPYC, Intel Xeon).", "HSE06 single point, 4 runs (174 atoms): 565 to 763 s each on 16 vCPUs (AMD EPYC)."]}